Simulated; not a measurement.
{"title": "Dissociative adsorption, on bare Ge(100), with buckled dimers (p(2×2)): SiH₂(NEt₂)₂ dissociates at its bond to NEt₂", "sort": "dissociative adsorption", "process": "Steps of this sort occur in chemical vapour and atomic layer deposition. These molecules and this surface are one of many combinations that were calculated for comparison, and need not be a working process.", "equation": "SiH₂(NEt₂)₂ → SiH₂(NEt₂)* + NEt₂*", "notation": "A star marks what is bound to the surface. NEt₂ is diethylamido.", "surface": "bare Ge(100), with buckled dimers (p(2×2))", "molecules": ["SiH₂(NEt₂)₂, bis(diethylamino)silane (BDEAS)"], "series": [{"series": "on several surfaces: SiH₂(NEt₂)₂ dissociates at its bond to NEt₂", "what_changes": "the surface", "here": "bare Ge(100), with buckled dimers (p(2×2))"}, {"series": "on bare Ge(100), with buckled dimers (p(2×2)): SiH₂L₂ dissociates at its bond to L", "what_changes": "the ligand L", "here": "NEt₂"}], "method": {"slab": "The slab was cut from the bulk crystal, with 7 atomic layers and an H-capped back. The lowest 2 layers and their H are held. The cell has r²SCAN+rVV10's own lattice constants. The p(2×2) buckling stands in for the real face's closely related c(4×2). For this record DFT relaxed all but the 32 held atoms of the slab's 72 (Ge₅₆H₁₆), in a periodic cell of 11.31 by 11.31 Å at 90° (1.28 nm²) that is 30 Å high.", "dft": "Plane-wave PAW DFT in our DFT code, with a cutoff of 510 eV (around which the plane waves fade out), a 2×2 mesh of k-points shifted from Γ by 0.5 and 0.5 of a step, Gaussian smearing of 0.01 eV and a dipole correction. Each gas is one molecule in a box, at the same cutoff. Structures were converged on r²SCAN+rVV10's own forces, to 0.03 eV/Å unless a doubt says otherwise, by our optimiser, in which a learned potential only chooses the next point. Each energy is then a single point with a search for lower electronic states, magnetic ones included. The values in HSE06-D3(BJ), rev-vdW-DF2 and RPBE are such single points on r²SCAN+rVV10's structures, and not those methods' own minima or saddles. RPBE has no dispersion term, so can put a state that dispersion binds, as it does a large adsorbed molecule, far too high.", "search": "Paths were searched with the potential PET-MAD (PET-MAD-S 1.6, learned from r²SCAN without spin), with D3(BJ) added. From 8 choices of reacting atoms it relaxed 224 poses with the bonds half made, tried to climb from 32 of them to saddles, and drove the bonds from 20 other starts, and found 20 paths, repeats included. The choices were of these sorts: with the molecule's Si brought to a Ge atom bonded to three Ge, and its N to a Ge atom bonded to three Ge, across the bond between those; with the molecule's Si brought to a Ge atom bonded to three Ge, and its N to a Ge atom bonded to three Ge. A second learned potential made 189 further searches for saddles and relaxed 200 poses of the adsorbed gas. The path that is given began as the second potential's proposal. 8 of the lowest paths were then tried in DFT. The record gives one that runs downhill from the gas if there is one, and otherwise the lowest, preferring those without side reactions. Each saddle has a negative curvature in DFT, and was followed down on both sides. A lower path, or another reaction altogether, may exist. Any barrier between the gas and the path's start wasn't searched for in DFT.", "zero_point_terms": "They are harmonic, from the vibrations of 18 atoms at and around the reacting bonds, with all the others held. Each is for r²SCAN+rVV10's own states, and needn't suit a method whose value is between others. None is given for a value whose free molecule isn't wholly among those atoms.", "warnings": "The optimiser's points go through the program's interface for dynamics, which can warn of a trajectory's energy whenever the search jumps to an unrelated structure. A real change of electronic state at a given structure shows against its single point, and is then listed as a doubt."}, "known_errors": ["This sort of step missed our check against measurements. Against 2 measured activation energies of water's and methanol's sticking on Si(001), with zero-point terms added, r²SCAN+rVV10 was off by 0.45 eV on average (123% of their mean size), and too low in each. On the same structures the error was 0.27 eV (74%) in HSE06-D3(BJ), 0.33 eV (92%) in rev-vdW-DF2, 0.15 eV (40%) in RPBE. An apparent activation energy of sticking is only a rough measure of the saddle's energy from the gas. No precursor was checked.", "In 97 random steps of this kind, searched with one potential, a second search with twice the tries found a path more than 0.1 eV lower, or one with no barrier, in 16, where barriers averaged 0.9 eV. Three slower ones hadn't ended, and neither search can find a mechanism that wasn't among its routes.", "On our structures, mostly of non-metals, VASP's single points repeated 133 of r²SCAN+rVV10's barriers to 0.008 eV on average (1% of their mean size), and 159 reaction energies to 0.012 eV (1%). A finer k-mesh moved such values by under 0.01 eV on average (under 1%), and by 0.17 eV at most.", "Energies are electronic ones, extrapolated to no smearing, with no zero-point, thermal or entropy terms and no spin–orbit coupling. They hold for this slab and coverage, and the slab's size wasn't varied for this case."], "doubts": ["Some of these results are doubtful; see the notes after them."], "reacting_bonds": {"site_and_mechanism": "with the molecule's Si brought to a Ge atom bonded to three Ge, and its N to a Ge atom bonded to three Ge", "bonds_to_form": ["Si73–Ge52", "N93–Ge53"], "bonds_to_break": ["Si73–N93"]}, "outcome": "One saddle was found on the path.", "values": [{"quantity": "barrier", "definition": "The energy of the saddle less that of the adsorbed complex. The path itself starts 0.11 eV above the latter, and no barrier between those two was calculated.", "eV": {"r²SCAN+rVV10": 0.47, "HSE06-D3(BJ)": 0.52, "rev-vdW-DF2": 0.47, "RPBE": 0.47}, "agreement": "The slab's 3 methods with dispersion span 0.05 eV, or 11% of r²SCAN+rVV10's value.", "zero_point_term_to_add_eV": {"r²SCAN+rVV10": -0.01}}, {"quantity": "saddle's energy from the gas", "definition": "The energy of the saddle less that of the reactants apart. It's negative where the saddle lies below the gas's level.", "eV": {"r²SCAN+rVV10": -0.94, "HSE06-D3(BJ)": -1.05, "rev-vdW-DF2": -0.65, "RPBE": 1.03}, "agreement": "The slab's 3 methods with dispersion agree on the sign, and span 0.40 eV, or 43% of r²SCAN+rVV10's value. RPBE, without dispersion, has the opposite sign to r²SCAN+rVV10."}, {"quantity": "reverse barrier", "definition": "The energy of the saddle less that of the path's end.", "eV": {"r²SCAN+rVV10": 0.36, "HSE06-D3(BJ)": 0.39, "rev-vdW-DF2": 0.28, "RPBE": 0.39}, "agreement": "The slab's 3 methods with dispersion span 0.11 eV, or 31% of r²SCAN+rVV10's value.", "zero_point_term_to_add_eV": {"r²SCAN+rVV10": 0.03}}, {"quantity": "largest rise", "definition": "Each method's own largest rise from one state to a later one, between the reactants and the products, among the states that it calculated. In r²SCAN+rVV10 it's from the adsorbed complex to the saddle.", "eV": {"r²SCAN+rVV10": 0.47, "HSE06-D3(BJ)": 0.52, "rev-vdW-DF2": 0.47, "RPBE": 1.03}, "agreement": "The slab's 3 methods with dispersion span 0.05 eV, or 11% of r²SCAN+rVV10's value.", "zero_point_term_to_add_eV": {"r²SCAN+rVV10": -0.01}}, {"quantity": "adsorption energy", "definition": "The energy of the adsorbed complex less that of the reactants apart. It's negative where the gas binds, before it reacts. Only places near the reacting sites were searched.", "eV": {"r²SCAN+rVV10": -1.41, "HSE06-D3(BJ)": -1.57, "rev-vdW-DF2": -1.12, "RPBE": 0.56}, "agreement": "The slab's 3 methods with dispersion agree on the sign, and span 0.45 eV, or 32% of r²SCAN+rVV10's value. RPBE, without dispersion, has the opposite sign to r²SCAN+rVV10."}, {"quantity": "reaction energy", "definition": "The energy of the path's end less that of the reactants apart. It's negative where the step releases energy. The product is the minimum in which this path ends, and may not be the lowest.", "eV": {"r²SCAN+rVV10": -1.31, "HSE06-D3(BJ)": -1.44, "rev-vdW-DF2": -0.93, "RPBE": 0.64}, "agreement": "The slab's 3 methods with dispersion agree on the sign, and span 0.51 eV, or 39% of r²SCAN+rVV10's value. RPBE, without dispersion, has the opposite sign to r²SCAN+rVV10."}, {"quantity": "reaction energy to the lowest product found", "definition": "The same equation's energy, to the lowest product of a separate search over sites and conformers, which a learned potential proposed and DFT relaxed. No path to that product was calculated. This case's series take this value. Its route or site, before it relaxed: with the molecule's Si brought to a Ge atom bonded to three Ge, and its N to a Ge atom bonded to three Ge, across the bond between those. In it Ge49 is bonded to Si73, Ge42, Ge41 and Ge52; Ge52 is bonded to N93, Ge45, Ge44 and Ge49; Si73 is bonded to H75, H74, N78 and Ge49; N93 is bonded to C94, C92 and Ge52.", "eV": {"r²SCAN+rVV10": -1.54, "HSE06-D3(BJ)": -1.72, "rev-vdW-DF2": -1.12, "RPBE": 0.46}, "agreement": "The slab's 3 methods with dispersion agree on the sign, and span 0.60 eV, or 39% of r²SCAN+rVV10's value. RPBE, without dispersion, has the opposite sign to r²SCAN+rVV10."}], "notes": ["No rate is given, since the barrier or the vibrations that were calculated don't support one."], "states": {"about": "All of these are r²SCAN+rVV10's, unless a key names another method. An atom's number is its place in the cell, and a bonded neighbour is any atom within about 1.3 times the sum of the covalent radii, which at a saddle can be a mere contact. Energies count from the surface before the step, with any arriving gas far away. An imaginary wavenumber is from DFT's curvature along a direction that the optimiser's model gave, so its size is a lower limit. Bader's charges are left out where their basins were doubtful, and on a slab with covalent bonds between like atoms, where their signs can mislead. Löwdin's are on another scale, and are too positive by the electrons that their orbitals miss, as their mean shows. A slab's gap and edges are those of the whole thin slab at its k-points, surface states and underside included, so they aren't the material's own. Those points omit Γ, so they can overstate even the slab's gap, and serve only to compare states. Where a molecule has no bound empty level, its LUMO is a state of its box. The dipole is the whole cell's, and is positive where its positive end is on top.", "in_order": [{"state": "the surface before the step", "is": "a minimum", "bonded_neighbours_Å": {"Ge52": "Ge44 2.53, Ge45 2.53, Ge49 2.53", "Ge53": "Ge46 2.44, Ge45 2.44, Ge50 2.53"}, "loewdin_charges_e": {"Ge52": -0.09, "Ge53": 0.2, "mean of all atoms": 0.03}, "gap_eV": {"r²SCAN+rVV10": 0.42, "HSE06-D3(BJ)": 0.76}, "band_edges_from_the_vacuum_eV": {"r²SCAN+rVV10": {"highest_filled": -5.0, "lowest_empty": -4.58}, "HSE06-D3(BJ)": {"highest_filled": -5.1, "lowest_empty": -4.34}}, "dipole_e_Å": -0.15}, {"state": "the arriving gas", "is": "a molecule of SiC₈H₂₂N₂", "lengths_Å": {"Si73–N93": 1.71}, "bonded_neighbours_Å": {"Si73": "H74 1.49, H75 1.49, N78 1.71, N93 1.71", "N93": "C92 1.45, C94 1.46, Si73 1.71"}, "loewdin_charges_e": {"Si73": 1.07, "N93": -0.5, "mean of all atoms": 0.04}, "homo_lumo_gap_eV": {"r²SCAN+rVV10": 4.79, "HSE06-D3(BJ)": 5.14}}, {"state": "the adsorbed complex", "is": "a minimum off the path, the lowest that was found with the gas whole, which may lie at another site", "energy_eV": -1.41, "lengths_Å": {"Si73–N93": 1.83, "N93–Ge53": 2.16, "Si73–Ge53": 3.13}, "bonded_neighbours_Å": {"Ge53": "N93 2.16, Ge45 2.49, Ge46 2.49, Ge50 2.58", "Si73": "H75 1.48, H74 1.48, N78 1.71, N93 1.83", "N93": "C94 1.50, C92 1.50, Si73 1.83, Ge53 2.16"}, "loewdin_charges_e": {"Ge53": 0.23, "Si73": 1.02, "N93": -0.38, "mean of all atoms": 0.03}, "gap_eV": {"r²SCAN+rVV10": 0.5, "HSE06-D3(BJ)": 0.85}, "dipole_e_Å": 0.69}, {"state": "the path's start", "is": "a minimum", "energy_eV": -1.3, "lengths_Å": {"Si73–Ge52": 3.4, "N93–Ge53": 2.21, "Si73–N93": 1.82}}, {"state": "the saddle", "is": "a saddle", "energy_eV": -0.94, "lengths_Å": {"Si73–Ge52": 2.51, "N93–Ge53": 2.0, "Si73–N93": 2.26}, "angles_deg": {"N93–Si73–Ge52": 109, "Si73–N93–Ge53": 110}, "imaginary_wavenumber_per_cm": 37, "bonded_neighbours_Å": {"Ge52": "Ge45 2.46, Ge44 2.47, Ge49 2.49, Si73 2.51", "Ge53": "N93 2.00, Ge45 2.46, Ge46 2.52, Ge50 2.60", "Si73": "H75 1.49, H74 1.50, N78 1.73, N93 2.26, Ge52 2.51", "N93": "C94 1.48, C92 1.48, Ge53 2.00, Si73 2.26"}, "loewdin_charges_e": {"Ge52": -0.1, "Ge53": 0.27, "Si73": 0.79, "N93": -0.35, "mean of all atoms": 0.03}, "gap_eV": {"r²SCAN+rVV10": 0.51, "HSE06-D3(BJ)": 0.86}, "dipole_e_Å": 0.33}, {"state": "the path's end", "is": "a minimum", "energy_eV": -1.31, "lengths_Å": {"Si73–Ge52": 2.41, "N93–Ge53": 1.88, "Si73–N93": 3.47}, "bonded_neighbours_Å": {"Ge52": "Si73 2.41, Ge44 2.46, Ge45 2.46, Ge49 2.50", "Ge53": "N93 1.88, Ge45 2.47, Ge46 2.51, Ge50 2.58", "Si73": "H75 1.48, H74 1.49, N78 1.71, Ge52 2.41", "N93": "C94 1.46, C92 1.46, Ge53 1.88"}, "loewdin_charges_e": {"Ge52": -0.07, "Ge53": 0.35, "Si73": 0.76, "N93": -0.4, "mean of all atoms": 0.03}, "gap_eV": {"r²SCAN+rVV10": 0.44, "HSE06-D3(BJ)": 0.8}, "dipole_e_Å": 0.29}]}, "structures": {"about": "Positions in Å of the reacting groups and the atoms that hold them, with the vacuum along +z. The slab is periodic in its plane, so two bonded atoms may be printed a cell apart. The minima and saddles are r²SCAN+rVV10's.", "the path's start": "Ge44 7.09 1.53 13.96; Ge45 9.76 4.27 14.08; Ge46 12.72 7.22 14.05; Ge49 6.36 4.94 14.81; Ge50 8.90 8.04 15.75; Ge52 8.00 3.20 15.56; Ge53 10.75 6.27 15.24; Si73 10.76 3.99 17.38; H74 11.22 3.23 16.20; H75 9.38 4.49 17.51; C76 12.88 1.48 19.65; C77 11.85 1.75 18.57; N78 11.12 3.01 18.73; C79 10.42 3.21 20.00; C80 9.38 2.13 20.28; H81 13.63 2.27 19.69; H82 12.43 1.37 20.64; H83 13.41 0.55 19.42; H84 12.34 1.77 17.60; H85 11.13 0.91 18.54; H86 11.14 3.27 20.82; H87 9.92 4.18 19.96; H88 9.83 1.15 20.41; H89 8.66 2.07 19.47; H90 8.84 2.37 21.20; C91 13.82 5.17 18.30; C92 13.06 5.53 17.03; N93 11.58 5.61 17.18; C94 11.14 6.51 18.29; C95 11.67 7.92 18.23; H96 13.47 4.23 18.73; H97 13.76 5.95 19.06; H98 14.87 5.04 18.04; H99 13.42 6.49 16.66; H100 13.26 4.79 16.25; H101 10.05 6.52 18.27; H102 11.44 6.04 19.24; H103 12.75 7.97 18.30; H104 11.37 8.42 17.31; H105 11.25 8.49 19.06", "the saddle": "Ge44 7.10 1.47 14.06; Ge45 9.79 4.33 13.87; Ge46 12.64 7.14 14.16; Ge49 6.25 5.01 14.81; Ge50 8.82 8.02 15.69; Ge52 8.05 3.37 15.33; Ge53 10.60 6.17 15.28; Si73 9.71 3.42 17.21; H74 10.78 2.99 16.25; H75 8.93 4.26 18.17; C76 11.60 0.35 18.46; C77 10.35 0.75 17.68; N78 9.73 1.97 18.16; C79 8.81 1.78 19.28; C80 7.44 1.27 18.85; H81 12.38 1.10 18.34; H82 11.39 0.25 19.52; H83 11.99 -0.61 18.10; H84 10.62 0.90 16.62; H85 9.63 -0.07 17.69; H86 9.27 1.07 19.99; H87 8.70 2.73 19.81; H88 7.51 0.33 18.30; H89 6.95 2.01 18.21; H90 6.80 1.10 19.72; C91 12.74 4.29 18.46; C92 12.35 4.92 17.13; N93 10.92 5.32 17.05; C94 10.52 6.21 18.17; C95 11.33 7.49 18.30; H96 12.07 3.48 18.74; H97 12.76 5.02 19.27; H98 13.75 3.87 18.37; H99 13.00 5.77 16.91; H100 12.51 4.19 16.32; H101 9.47 6.45 18.02; H102 10.58 5.64 19.10; H103 12.38 7.30 18.50; H104 11.27 8.10 17.39; H105 10.93 8.09 19.12", "the path's end": "Ge44 7.07 1.46 13.99; Ge45 9.86 4.35 13.98; Ge46 12.65 7.16 14.15; Ge49 6.21 5.04 14.83; Ge50 8.83 8.04 15.68; Ge52 8.00 3.35 15.25; Ge53 10.65 6.24 15.35; Si73 8.91 2.79 17.41; H74 10.33 2.57 17.04; H75 8.69 3.88 18.39; C76 10.04 -0.49 18.14; C77 8.78 0.07 17.48; N78 8.34 1.32 18.08; C79 7.24 1.23 19.02; C80 5.88 1.07 18.35; H81 10.87 0.21 18.05; H82 9.87 -0.68 19.20; H83 10.32 -1.44 17.67; H84 8.97 0.21 16.41; H85 7.97 -0.67 17.53; H86 7.42 0.38 19.70; H87 7.23 2.13 19.64; H88 5.86 0.19 17.71; H89 5.65 1.94 17.74; H90 5.08 0.95 19.09; C91 12.54 4.06 18.42; C92 12.29 4.79 17.10; N93 11.03 5.52 17.04; C94 10.71 6.33 18.22; C95 11.70 7.44 18.53; H96 11.69 3.43 18.68; H97 12.71 4.76 19.24; H98 13.42 3.43 18.31; H99 13.16 5.45 16.89; H100 12.28 4.05 16.29; H101 9.72 6.76 18.07; H102 10.62 5.66 19.08; H103 12.71 7.05 18.72; H104 11.78 8.14 17.69; H105 11.39 8.00 19.41"}, "notes_on_the_results": {"doubts": ["In the saddle the molecule comes within 2.8 Å of its periodic image, so the values are those of a crowded layer."]}, "run_times": ["search for the step's paths with the learned potential PET-MAD and D3(BJ) (105 atoms): 2,653 s on 16 vCPUs (Intel Xeon).", "first guesses at the step's saddles with the learned potential PET-MAD and D3(BJ) (105 atoms): 493 s on 16 vCPUs (Intel Xeon).", "searches for saddles and their ends with a learned potential, and not DFT, 3 runs (105 atoms): 27 to 377 s each on one shared H100.", "turning groups about their bonds, with no energies: 4 s on 4 vCPUs (Intel Xeon).", "relaxations with a learned potential, and not DFT, 2 runs (105 atoms): 45 to 59 s each on one shared H100.", "checks of the proposed structures with the learned potential PET-MAD and D3(BJ), 2 runs (105 atoms): 22 to 227 s each on 8 vCPUs (AMD EPYC, Intel Xeon).", "r²SCAN+rVV10 relaxation in our DFT code, with the learned potential PET-MAD choosing the steps, 9 runs (72 to 105 atoms): 82 to 460 s each on 16 vCPUs (AMD EPYC, Intel Xeon).", "r²SCAN+rVV10 single point in our DFT code, with a search for lower electronic states, 12 runs (72 to 105 atoms): 164 to 856 s each on 16 vCPUs (AMD EPYC, AMD EPYC 9755, Intel Xeon).", "r²SCAN+rVV10 relaxation of a molecule in our DFT code, with the learned potential PET-MAD choosing the steps (33 atoms): 35 s on 16 vCPUs (AMD EPYC).", "r²SCAN+rVV10 single point of a molecule in our DFT code, with a search for lower electronic states (33 atoms): 39 s on 16 vCPUs (AMD EPYC).", "r²SCAN+rVV10 search for saddles and their ends in our DFT code, with the learned potential PET-MAD choosing the steps (105 atoms): 5,827 s on 16 vCPUs (AMD EPYC).", "search for the lowest product with the learned potential PET-MAD and D3(BJ) (105 atoms): 409 s on 16 vCPUs (Intel Xeon).", "rev-vdW-DF2 single point in our DFT code, with a search for lower electronic states, 2 runs (72 to 105 atoms): 126 to 296 s each on 16 vCPUs (AMD EPYC, Intel Xeon).", "RPBE single point in our DFT code, with a search for lower electronic states, 2 runs (72 to 105 atoms): 99 to 181 s each on 16 vCPUs (AMD EPYC, Intel Xeon).", "HSE06-D3(BJ) single point in our DFT code, with a search for lower electronic states (105 atoms): 26 s on one H100.", "rev-vdW-DF2 single point of a molecule in our DFT code, with a search for lower electronic states (33 atoms): 30 s on 16 vCPUs (AMD EPYC).", "RPBE single point of a molecule in our DFT code, with a search for lower electronic states (33 atoms): 17 s on 16 vCPUs (AMD EPYC).", "HSE06-D3(BJ) single point of a molecule in our DFT code, with a search for lower electronic states (33 atoms): 14 s on one H200.", "HSE06-D3(BJ) single point in our DFT code, with a search for lower electronic states (72 atoms): 24 s on one H200.", "rev-vdW-DF2 single points on 3 structures in our DFT code, with a search for lower electronic states (105 atoms): 390 s on 16 vCPUs (AMD EPYC).", "RPBE single points on 3 structures in our DFT code, with a search for lower electronic states (105 atoms): 405 s on 16 vCPUs (AMD EPYC).", "HSE06-D3(BJ) single points on 3 structures in our DFT code, with a search for lower electronic states (105 atoms): 75 s on one H100.", "r²SCAN+rVV10 force constants by finite differences in our DFT code, 5 runs (33 to 105 atoms): 541 to 4,980 s each on 16 vCPUs (AMD EPYC, Intel Xeon)."]}